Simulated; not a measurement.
{"formula": "CaCoN", "space_group": "P4_2/mmc", "property": "surface energy and band edges", "of": {"face": "(1 0 1)", "termination": "half a plane of Co, with Ca at 0.79 Å beneath it as cut"}, "method": {"name": "r²SCAN on a slab, with HSE06 for the band edges that are marked so", "program": "dft", "known_error": "Magnets with a gap are untested, and on ten faces of other crystals ionisation energies were on average 0.8 eV too low in r²SCAN and 0.4 eV off in HSE06, and up to 1.7 and 1.1 too low."}, "notes": ["Those differ slightly, which adds to the error of any difference between the runs, and can by itself fail a check.", "The slab was started in the crystal's magnetic order, and no other was tried at the face.", "The moments are sizes, for each element's outermost atoms, however deep those lie. Each is within a sphere whose radius is about 0.4 of its atom's shortest bond, so a change in that bond at the face changes the value by that alone.", "The cut leaves half of one plane on each side, and a face that ends in a whole plane can have very different values.", "The slab's atoms weren't shaken in DFT, so any distortion that orders the orbitals at the face may have been missed. In our tests with a U on six faces whose ions have a choice of orbitals, shaking lowered two surface energies, by 12 and 23%.", "The slab is bare and stoichiometric. A learned potential (PET-OMat) chose its cut and starting positions, from which r²SCAN relaxed it, with its middle held. A reconstruction may have been missed.", "The remaining notes are on the crystal's structure and ground state.", "r²SCAN can choose the wrong magnetic order, or give one to a crystal that really has none."], "caution": "Some of these results are doubtful; see the notes after them.", "values": {"surface_energy_J_per_m2": 1.37, "ionisation_energy_eV": 2.61, "electron_affinity_eV": 2.42, "ionisation_energy_hse06_eV": 2.72, "electron_affinity_hse06_eV": 1.98, "gap_at_face_eV": 0.19, "tensile_surface_stress_averaged_over_directions_N_per_m": 1.4, "outer_atoms_move_out_from_slab_middle_A": {"Co": -0.41}, "moment_within_spheres_of_topmost_atoms_μB": {"Co": 1.75}, "their_moment_within_spheres_in_the_crystal_μB": {"Co": 1.4}}, "structure": {"cell": {"a": 3.553, "c": 7.074}, "sites": [["Ca", "2e", 0, 0, 0.25], ["Co", "2b", 0.5, 0.5, 0], ["N", "2c", 0, 0.5, 0]], "relaxed_in": "r²SCAN", "starting_structure": "a calculated one, made by putting other elements into a structure from the Materials Project or the Crystallography Open Database and relaxing it with the learned potential PET-OMat", "slab": {"atoms": 144, "thickness_A": 19.1, "surface_cell": {"a": 8.68, "b": 13.28, "gamma": 77.6}}}, "ground_state": {"method": "r²SCAN", "program": "dft", "energy_above_hull_meV_per_atom": 0, "magnetic_order": "antiferromagnetic"}, "notes_on_the_results": {"notes": ["The crystal itself has a stress across the face that comes to 0.5 N/m, so the surface stress may be off by about as much.", "The cut breaks 7.1 Ca–N (2.51 Å) and 3.6 Co–N (1.78 Å) bonds per nm², besides 28.4 Ca–Co (3.07 Å) contacts, for the two new faces together.", "Another cut of this face gives 1.45 J/m², as the mean of its two sides.", "The remaining notes are on the crystal's structure and ground state.", "Calculated moments can open a gap as narrow as this crystal's in one that is really a metal, as r²SCAN's do in TaSe₂, though a real gap may also be wider."]}, "run_times": {"this_property": ["The learned potential PET-OMat, first guess at the structure, which DFT may not use (12 atoms): 15 s on 4 vCPUs (AMD EPYC).", "The learned potential PET-OMat, screening and relaxations of candidate slabs, 3 runs (at most 96 atoms): from 2.0 min (1 face) to 7.0 min (12 faces) on 16 vCPUs (AMD EPYC), summing to 11 min.", "r²SCAN relaxation in a fixed cell (24 atoms, 25 k-points, spin-polarised, cell with vacuum, 6 steps): 98 s on 4 vCPUs (Intel Xeon 6975P-C).", "r²SCAN relaxation in a fixed cell, 7 runs (spin-polarised, cell with vacuum): from 66 s (36 atoms, 25 k-points, 2 steps) to 20 min (144 atoms, 6 k-points, 6 steps) on 16 vCPUs, summing to 56 min.", "r²SCAN relaxation in a fixed cell (36 atoms, 16 k-points, spin-polarised, cell with vacuum, 6 steps): 13 s on one H100 GPU.", "r²SCAN single point, 6 runs (spin-polarised): from 22 s (12 atoms, 180 k-points) to 3.4 min (24 atoms, 132 k-points) on 4 vCPUs, summing to 8.6 min.", "r²SCAN single point, 13 runs (spin-polarised): from 55 s (12 atoms, 1,216 k-points) to 32 min (144 atoms, 12 k-points, cell with vacuum) on 16 vCPUs, summing to 95 min.", "r²SCAN single point (36 atoms, 16 k-points, spin-polarised, cell with vacuum): 8 s on one H100 GPU.", "r²SCAN single point with band energies, 3 runs (spin-polarised, cell with vacuum): from 2.1 min (36 atoms, 36 k-points, bands at 28 k-points) to 38 min (144 atoms, 12 k-points, bands at 17 k-points) on 16 vCPUs (AMD EPYC), summing to 47 min.", "r²SCAN single point with band energies, 2 runs (12 atoms, bands at 1 k-point, spin-polarised): 8 s (32 k-points) and 10 s (108 k-points) on 4 vCPUs (AMD EPYC).", "HSE06 single point with band energies, 2 runs (12 atoms, 32 k-points, bands at 3 k-points, spin-polarised): 23 to 24 s each on 16 vCPUs (AMD EPYC).", "PBEsol+U single point, 2 runs (12 atoms, 18 k-points, spin-polarised): 5 to 6 s each on 4 vCPUs (AMD EPYC).", "PBEsol+U search for the lowest filling of the orbitals (12 atoms, 18 k-points, spin-polarised, light settings): 12 s on 4 vCPUs (AMD EPYC).", "HSE06 single point with band energies (12 atoms, 32 k-points, bands at 3 k-points, spin-polarised): 74 s on 16 vCPUs (AMD EPYC).", "HSE06 single point, 2 runs (spin-polarised, cell with vacuum): 3.9 min (24 atoms, 16 k-points) and 7.5 min (36 atoms, 9 k-points) on 16 vCPUs (AMD EPYC).", "HSE06 single point (96 atoms, 4 k-points, spin-polarised, cell with vacuum): 13 min on 32 vCPUs (Intel Xeon).", "r²SCAN single point (60 atoms, 16 k-points, spin-polarised, cell with vacuum): 45 min on 32 vCPUs (Intel Xeon).", "r²SCAN single point (60 atoms, 64 k-points, spin-polarised, cell with vacuum): 71 min on 16 vCPUs (AMD EPYC).", "HSE06 single point, with its SCF unconverged (48 atoms, 9 k-points, spin-polarised, cell with vacuum): 9.8 min on 16 vCPUs (AMD EPYC).", "HSE06 single point, unfinished (48 atoms, 9 k-points, spin-polarised, cell with vacuum): 5.0 h on 16 vCPUs (AMD EPYC).", "Together these used 193 vCPU-hours and 20 s of an H100.", "These runs were for 4 cuts of its faces together."]}}